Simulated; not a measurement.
{"formula": "Na5Pr4Si4O16F", "space_group": "I-4", "property": "doping limits", "method": {"name": "r²SCAN supercells of the charged native defects, at one k-point, corrected for their size, and set against HSE06's band edges", "program": "VASP 6.6.1, with our DFT code for the band edges and the permittivity, and pydefect 0.10.1 for the correction", "known_error": "Where two crystals' limits differed by 0.75 eV or more, the one with the lower value had reached the higher measured carrier density in 26 of 26 p-type pairs, mostly against three oxides, and 36 of 47 n-type ones, and in wide gaps the limits can be too hopeful by 0.7 eV or more."}, "notes": ["A limit is the Fermi level at which the first of these native defects costs nothing, and says nothing of whether a dopant dissolves or is shallow. The growth may be as rich in F as the element is at 0 K, and isn't limited by the hot gas.", "The remaining notes are on the crystal's structure and ground state.", "Pr is calculated as trivalent, with its 4f electrons held in the core, so their moment and levels are left out. Its PAW file is pslibrary's, regenerated with an added f projector that was set by agreement with VASP.", "Pr's filled 4f level can really lie above the anions' bands, and narrow the gap greatly.", "The gap in r²SCAN is usually too narrow, unless a real 4f level lies inside it."], "caution": "Some of these results are doubtful; see the notes after them.", "values": {"host_band_gap_eV": 6.24, "p_type_limit_above_valence_band_eV": 1.9, "n_type_limit_below_conduction_band_eV": 1.05, "growth_for_these_limits": "the best for each doping", "are_only_lower_bounds": true}, "structure": {"cell": {"a": 12.019, "c": 5.495}, "sites": [["Na", "2a", 0, 0, 0], ["Na", "8g", 0.0885, 0.3947, 0.4839], ["Pr", "8g", 0.1177, 0.8155, 0.48], ["Si", "8g", 0.1008, 0.2478, 0.991], ["O", "8g", 0.0371, 0.2183, 0.7378], ["O", "8g", 0.0452, 0.1832, 0.22], ["O", "8g", 0.1052, 0.3825, 0.0333], ["O", "8g", 0.2018, 0.7715, 0.0493], ["F", "2b", 0, 0, 0.5]], "relaxed_in": "r²SCAN", "starting_structure": "a calculated one from the Materials Project"}, "ground_state": {"method": "r²SCAN", "program": "our DFT code", "energy_above_hull_meV_per_atom": 0, "magnetic_order_without_4f_moments": "none"}, "notes_on_the_results": {"notes": ["The limits are from vacancies of Na, Pr, Si, O and F; the vacancy of a whole SiO₄ ion; interstitial Na, Pr, Si, O and F; the antisites F on O, F on Na, F on Pr, F on Si, O on Na, O on Pr, O on Si, Na on F, Na on O, Pr on F, Pr on O, Pr on Na, Si on F, Si on O, Si on Na, Si on Pr, O on F and Na on Pr. Of the sites of O, only three were calculated. Net charges are in brackets, with any spin. With its electrons paired, each is taken at its usual charges, or, if it has none, at growing charges of both signs, up to one that is too great for it, and beyond 4 only as far as its ions' full charges lead. Unpaired electrons are tried where one of those states has a level for them. A listed state needn't be the defect's stable one anywhere in the gap, and at a high charge may include carriers that the host traps beside it. No molecular ion was calculated as an interstitial. The supercell has 90 atoms, and its images lie 11.8 Å apart. There, at one mean-value k-point, away from Γ, VASP relaxed 255 defect structures with PBEsol, and then, with r²SCAN, each defect's best at each charge that it held. A relaxation stops, often at its first step in the second functional, once it is predicted to gain under 4 meV more in the first or 8 meV in the second, and that gain is counted. One that runs out of steps may have up to 50 meV left. The size correction (after Kumagai and Oba) uses a static permittivity of 10.5 to 16.8 by axis.", "Aligned by the mean electrostatic potential, HSE06's valence-band top lies 0.78 eV below r²SCAN's, and its conduction-band bottom 0.15 eV above r²SCAN's, whose gap is 5.30 eV with the supercell's settings. The 4f electrons of Pr are held in the core, so any band edge, level or trapping that they would bring is left out. The chemical potentials are bounded by the crystal's competing phases, calculated in our DFT code with r²SCAN at 0 K, and by O₂ at 1000 K and 1 bar, with free energies from CODATA and the NIST-JANAF tables. Any lower form of its own formula is ignored.", "p-type limit: 1.90 eV, counted from the valence-band top into the gap. With the Fermi level there, Pr on Na (2+) costs nothing. This is in the growth that favours p-type doping most, with chemical potentials, counted from the elements at 0 K, of −2.44 eV for Na, −7.93 eV for Pr, −7.14 eV for Si, −1.10 eV for O and −3.46 eV for F, in equilibrium with O₂ gas at 1000 K and 1 bar, solid NaF from the Materials Project, solid Na₂SiO₃ from the Materials Project and solid NaPr₉Si₆O₂₆ (structure by analogy).", "In that growth, with the Fermi level at the valence-band top, the formation energies, in the order in which the donors would pin it, are −3.80 eV for Pr on Na (2+), −1.64 eV for the F vacancy (+), −1.38 eV for F on O (+), −2.40 eV for the O vacancy (2+), −1.11 eV for interstitial Na (+), −2.92 eV for Na on O (3+), −3.53 eV for the SiO₄ vacancy (4+), −1.68 eV for Na on F (2+), −3.19 eV for interstitial Si (4+), −2.39 eV for Si on Na (3+), −2.67 eV for Pr on O (5+), −1.47 eV for interstitial Pr (3+), −0.45 eV for the SiO₄ vacancy (3+, spin 1/2), −0.46 eV for Pr on O (4+, spin 1/2), −0.37 eV for Pr on F (4+), −0.07 eV for Si on O (5+, spin 1/2), 0.29 eV for Si on F (5+), 1.05 eV for Si on F (4+, spin 1/2), 1.06 eV for Si on O (4+), 0.73 eV for Na on O (2+, spin 1/2), 1.79 eV for interstitial Si (3+, spin 1/2), 1.86 eV for Pr on O (3+), 2.64 eV for Si on F (3+), 2.70 eV for Pr on F (3+, spin 1/2), 2.64 eV for interstitial Pr (2+, spin 1/2), 2.69 eV for Si on Na (2+, spin 1/2), 1.42 eV for Si on Pr (+), 5.92 eV for F on Si (4+, spin 1/2), 4.59 eV for Si on O (3+, spin 1/2), 1.55 eV for Pr on Na (+, spin 1/2), 3.80 eV for O on Na (2+, spin 1/2), 5.99 eV for F on Si (3+), 4.36 eV for O on Si (2+), 2.28 eV for the O vacancy (+, spin 1/2), 2.68 eV for Na on F (+, spin 1/2), 5.85 eV for Pr on O (2+, spin 1/2), 5.93 eV for Si on F (2+, spin 1/2), 6.25 eV for F on Si (2+, spin 1/2), 6.72 eV for Pr on F (2+, spin 1), 3.54 eV for O on Na (+), 7.51 eV for Si on O (2+), 3.94 eV for Na on O (+), 4.61 eV for interstitial F (+), 5.77 eV for O on Si (+, spin 1/2), 8.56 eV for F on Si (+), 8.99 eV for O on Pr (+), 9.59 eV for Si on F (+), 11.05 eV for Pr on O (+), 11.65 eV for Pr on F (+, spin 1/2) and 12.71 eV for Si on O (+, spin 1/2). Where a defect costs more at a greater charge, by these energies it never takes that charge with the Fermi level in the gap. For a lower form of interstitial F (+), a lower form of interstitial Pr (3+), a lower form of Pr on O (3+), a lower form of Pr on O (5+) and Si on O (6+) there is only a rough estimate from PBEsol, by which each would pin the Fermi level later. Pr on Na (2+) has 8 O at 2.51 to 2.71 Å and 2 F at 2.69 Å, where Na had 8 O at 2.57 to 3.03 Å and 2 F at 2.75 Å.", "n-type limit: 1.05 eV, counted from the conduction-band bottom into the gap. With the Fermi level there, the Na vacancy (−) and O on F (−) cost nothing. This is in the growth that favours n-type doping most, with chemical potentials, counted from the elements at 0 K, of −0.35 eV for Na, −1.90 eV for Pr, −0.02 eV for Si, −4.91 eV for O and −5.55 eV for F, in equilibrium with solid NaF from the Materials Project, solid NaPr₉Si₆O₂₆ (structure by analogy) and solid Pr₄Si₇ (structure by analogy). The limit depends on how stable solid NaPr₉Si₆O₂₆ and solid Pr₄Si₇ really are, for which only a predicted structure was used.", "In that growth, with the Fermi level at the conduction-band bottom, the formation energies, in the order in which the acceptors would pin it, are −1.05 eV for the Na vacancy (−), −1.05 eV for O on F (−), −2.04 eV for Na on Pr (2−), −1.33 eV for the Pr vacancy (3−), −0.40 eV for interstitial F (−), −1.18 eV for F on Pr (4−), −0.30 eV for F on Na (2−), −0.32 eV for O on Na (3−), −0.15 eV for the Si vacancy (4−), 0.59 eV for O on Pr (5−), 0.90 eV for O on Si (6−), 0.87 eV for F on Si (5−), 0.37 eV for interstitial O (2−), 0.44 eV for Si on O (2−), 1.27 eV for Si on F (3−), 2.23 eV for O on Pr (4−, spin 1/2), 0.61 eV for the F vacancy (−), 3.59 eV for O on Si (5−, spin 1/2), 2.22 eV for F on Pr (3−, spin 1/2), 3.27 eV for F on Si (4−, spin 1/2), 2.74 eV for the Si vacancy (3−, spin 1/2), 2.13 eV for Si on F (2−, spin 1/2), 4.30 eV for O on Si (4−), 2.37 eV for O on Na (2−, spin 1/2), 3.08 eV for the Pr vacancy (2−, spin 1/2), 4.86 eV for Na on O (3−), 1.67 eV for Si on O (−, spin 1/2), 5.18 eV for O on Pr (3−), 4.31 eV for Na on O (2−, spin 1/2), 6.56 eV for F on Si (3−), 6.96 eV for O on Si (3−, spin 1/2), 7.21 eV for Pr on O (3−, spin 1), 2.77 eV for Na on Pr (−, spin 1/2), 3.05 eV for interstitial O (−, spin 1/2), 3.18 eV for Si on F (−), 7.08 eV for Pr on O (2−, spin 1/2), 7.74 eV for F on Pr (2−), 3.90 eV for F on Na (−, spin 1/2), 8.02 eV for O on Pr (2−, spin 1/2), 4.20 eV for Na on O (−), 9.92 eV for F on Si (2−, spin 1/2), 5.11 eV for O on Na (−), 10.30 eV for Pr on F (2−), 10.62 eV for O on Si (2−), 6.88 eV for Pr on O (−, spin 1), 9.58 eV for Pr on F (−, spin 1/2), 12.41 eV for O on Pr (−), 13.30 eV for F on Pr (−, spin 1/2) and 14.02 eV for O on Si (−, spin 1/2). Where a defect costs more at a greater charge, by these energies it never takes that charge with the Fermi level in the gap. For F on Si (−), a lower form of F on Si (5−), a lower form of F on Si (4−, spin 1/2), a lower form of O on Pr (5−) and Pr on O (4−) there is only a rough estimate from PBEsol, by which each would pin the Fermi level later. Around the Na vacancy (−), its 8 nearest O (at first 2.57 to 3.03 Å away) move about 0.15 Å outwards, and its 2 nearest F (at first 2.75 Å away) move by under 0.05 Å on average.", "HSE06 often falls short in a gap this wide. DD-RSH-CAM, a hybrid whose exact exchange follows the crystal's screening in r²SCAN, puts the band edges 8.3 eV apart, by our DFT code and without spin–orbit coupling. In oxides that is often 0.5 eV or more too wide. With its edges in place of HSE06's, the same defects would give a p-type limit of 3.42 eV and an n-type limit of 1.62 eV. That can't be trusted across so large a difference, but the limits from HSE06 are probably too hopeful.", "The O vacancy (3+), F on Na (2+), F on Na (+), F on Pr (2+), F on Pr (+), O on Na (3+), O on Pr (3+), O on Pr (2+), O on Si (4+), O on Si (3+), Na on F (4+), Na on F (3+), Na on O (4+) and Si on Pr (2+) are left out, since each doesn't hold that charge here, and takes electrons from the valence band or from distant atoms. F on Na (4−), F on Na (3−), Na on F (2−), Na on F (−), Pr on F (4−), Si on O (4−) and Si on O (3−) are left out, since each doesn't hold that charge here, and gives electrons to the conduction band or to distant atoms. Whether a defect holds a charge was tested only in PBEsol or r²SCAN, so a state that is left out might be held with the Fermi level between r²SCAN's band edge and HSE06's. One of the runs for each of O on Na (3−), O on Pr (−) and O on Pr (3−) gave no usable energy, so a cheaper form may have been missed. A hole or an electron in a wide orbital that is made of a band's own states is taken to move with that band's edge from r²SCAN to HSE06. The formation energies above include that change, which is 1.57 eV for interstitial F (+), 0.78 eV for O on Na (2+, spin 1/2), 1.57 eV for O on Pr (+), 0.78 eV for F on Pr (−, spin 1/2), 0.30 eV for Pr on F (2−) and 0.15 eV for Pr on F (−, spin 1/2)."]}, "run_times": {"this_property": ["Our DFT code, r²SCAN single point (30 atoms, 24 k-points): 25 s on 4 vCPUs (Intel Xeon).", "Our DFT code, HSE06 single point with band energies (30 atoms, 24 k-points, bands at 1 k-point): 79 s on 16 vCPUs (AMD EPYC).", "Our DFT code, r²SCAN single point with band energies (30 atoms, 81 k-points, bands at 4 k-points): 14 s on 16 vCPUs (Intel Xeon).", "Our DFT code, r²SCAN DFPT Γ-point phonons, permittivity and Born charges with their ground state (30 atoms, 24 k-points): 25 min on 16 vCPUs (Intel Xeon).", "pydefect, finite-size charge corrections, 356 runs: 1 to 5 s each on 4 vCPUs, summing to 14 min.", "Our DFT code, r²SCAN DFPT permittivity and Born charges with their ground state (30 atoms, 24 k-points): 2.5 min on 16 vCPUs (Intel Xeon).", "Our DFT code, RPA@r²SCAN dielectric matrix at one q-point with its ground state (30 atoms, 3 k-points, 1,656 empty bands, 150 eV screening cutoff): 2.0 min on 16 vCPUs (Intel Xeon).", "Our DFT code, DD-RSH-CAM single point (30 atoms, 24 k-points): 2.2 min on 16 vCPUs (Intel Xeon).", "Our DFT code, DD-RSH-CAM's screened stand-in single point with band energies (30 atoms, 24 k-points, bands at 1 k-point): 2.9 min on 16 vCPUs (Intel Xeon).", "Its runs, timed or not, include those on the perfect crystal, and any on an element, but not those behind its hull of competing phases."]}}